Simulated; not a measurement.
{"series": "Reduction of M(IV) with 5 × fluoride, at a net charge of −1, to M(III), with no proton", "what_changes": "the element M", "about": "These values are gathered from the members' own records, and the series may have further members that aren't given here. A pair of members is compared in the methods that have both. The methods disagree on it if two put it in opposite orders, each by more than any stated margin, and it's otherwise too close to tell if one is within that margin. Signs are counted likewise. A percentage is null where the mean size is within the margin. Agreement between methods doesn't show that they're right.", "quantities": [{"quantity": "standard potential against the hydrogen electrode, in V, with 12 outer waters", "methods_and_checks": ["Single points in def2-TZVPD and SMD water, with any CCSD(T) in a local approximation (DLPNO) and near its basis limit, on B3LYP-D4's structures and vibrations of the lowest forms that a learned potential proposed, at 25 °C. Any CCSD(T) has ωB97M-V's outer waters. All methods share their arrangements, which scatter by about 6 kJ/mol a solute, so small differences between members may be chance. Against 76 potentials that were measured, or follow from measured constants, ωB97M-V's values with 12 outer waters were 0.20 V off on average (34% of their mean size), with a mean error of +0.12. The other methods' average misses were: PBE0-D3(BJ) 0.19, r²SCAN-D4 0.31, CCSD(T) 0.08 (on 12). Between like-charged cases that differ only in the ion or the ligand, the 104 changes were off by 35% of their measured mean size, and 96% of the 83 of 0.2 V or more had the right sign. Within one oxidation state, the 46 changes were off by 14% of their measured mean size, and 100% of the 35 of 0.2 V or more had the right sign. The check of ωB97M-V, whose marks were 0.3 V, 50% and 85%, was passed."], "members": [{"member": "Ti", "note": "[TiF₅(H₂O)]⁻ + e⁻ ⇌ [TiF₅(H₂O)]²⁻.", "ωB97M-V": -0.41, "PBE0-D3(BJ)": -0.6, "r²SCAN-D4": -1.1}, {"member": "Ru", "note": "[RuF₅(H₂O)]⁻ + e⁻ ⇌ [RuF₅(H₂O)]²⁻.", "ωB97M-V": 0.83, "PBE0-D3(BJ)": 0.48, "r²SCAN-D4": 0.1}, {"member": "Ce", "note": "[CeF₅(H₂O)₂]⁻ + e⁻ ⇌ [CeF₅(H₂O)]²⁻ + H₂O.", "ωB97M-V": 0.67, "PBE0-D3(BJ)": 0.81, "r²SCAN-D4": -0.21}], "agreement": {"margin": 0.05, "all methods": {"on_each_member's_sign": {"agree": 2, "disagree": 1}, "on_each_pair's_order": {"agree": 2, "disagree": 1}}, "PBE0-D3(BJ) against ωB97M-V": {"on_each_member's_sign": {"agree": 3, "disagree": 0}, "on_each_pair's_order": {"agree": 2, "disagree": 1}, "mean_difference": -0.133, "mean_absolute_difference_as_percent_of_the_mean_size": 35.6, "mean_absolute_difference_in_changes_between_members_as_percent_of_their_mean_size": 39.5}, "r²SCAN-D4 against ωB97M-V": {"on_each_member's_sign": {"agree": 2, "disagree": 1}, "on_each_pair's_order": {"agree": 3, "disagree": 0}, "mean_difference": -0.767, "mean_absolute_difference_as_percent_of_the_mean_size": 120.4, "mean_absolute_difference_in_changes_between_members_as_percent_of_their_mean_size": 15.3}}}, {"quantity": "standard potential against the hydrogen electrode, in V, with no outer waters", "methods_and_checks": ["Single points in def2-TZVPD and SMD water, with any CCSD(T) in a local approximation (DLPNO) and near its basis limit, on B3LYP-D4's structures and vibrations of the lowest forms that a learned potential proposed, at 25 °C. Each species' form was chosen by ωB97M-V, allowing for outer waters, and so needn't be its lowest without them, or in another method. Against 76 potentials that were measured, or follow from measured constants, ωB97M-V's values with no outer waters were 0.47 V off on average (83% of their mean size), with a mean error of +0.43. The other methods' average misses were: PBE0-D3(BJ) 0.36, r²SCAN-D4 0.27, LC-ωPBE-D3(BJ) 0.44, CCSD(T) 0.29 (on 12). Between like-charged cases that differ only in the ion or the ligand, the 104 changes were off by 29% of their measured mean size, and 99% of the 83 of 0.2 V or more had the right sign. Within one oxidation state, the 46 changes were off by 18% of their measured mean size, and 100% of the 35 of 0.2 V or more had the right sign. The check of ωB97M-V, whose marks were 0.3 V, 50% and 85%, was missed."], "members": [{"member": "Ti", "note": "[TiF₅(H₂O)]⁻ + e⁻ ⇌ [TiF₅(H₂O)]²⁻.", "ωB97M-V": -0.91, "PBE0-D3(BJ)": -1.27, "r²SCAN-D4": -1.79, "LC-ωPBE-D3(BJ)": -1.0}, {"member": "Ru", "note": "[RuF₅(H₂O)]⁻ + e⁻ ⇌ [RuF₅(H₂O)]²⁻.", "ωB97M-V": 0.4, "PBE0-D3(BJ)": -0.11, "r²SCAN-D4": -0.51, "LC-ωPBE-D3(BJ)": 0.1}, {"member": "Ce", "note": "[CeF₅(H₂O)₂]⁻ + e⁻ ⇌ [CeF₅]²⁻ + 2 H₂O.", "ωB97M-V": 0.25, "PBE0-D3(BJ)": 0.2, "r²SCAN-D4": -0.82, "LC-ωPBE-D3(BJ)": 0.61}], "agreement": {"margin": 0.05, "all methods": {"on_each_member's_sign": {"agree": 1, "disagree": 2}, "on_each_pair's_order": {"agree": 2, "disagree": 1}}, "PBE0-D3(BJ) against ωB97M-V": {"on_each_member's_sign": {"agree": 2, "disagree": 1}, "on_each_pair's_order": {"agree": 2, "disagree": 1}, "mean_difference": -0.307, "mean_absolute_difference_as_percent_of_the_mean_size": 59.0, "mean_absolute_difference_in_changes_between_members_as_percent_of_their_mean_size": 35.1}, "r²SCAN-D4 against ωB97M-V": {"on_each_member's_sign": {"agree": 1, "disagree": 2}, "on_each_pair's_order": {"agree": 3, "disagree": 0}, "mean_difference": -0.953, "mean_absolute_difference_as_percent_of_the_mean_size": 183.3, "mean_absolute_difference_in_changes_between_members_as_percent_of_their_mean_size": 14.5}, "LC-ωPBE-D3(BJ) against ωB97M-V": {"on_each_member's_sign": {"agree": 3, "disagree": 0}, "on_each_pair's_order": {"agree": 2, "disagree": 1}, "mean_difference": -0.01, "mean_absolute_difference_as_percent_of_the_mean_size": 48.1, "mean_absolute_difference_in_changes_between_members_as_percent_of_their_mean_size": 50.4}}}]}